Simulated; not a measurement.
{"formula": "AgGa2S4", "space_group": "P-42m", "property": "relaxed structure and formation energy", "method": {"name": "r²SCAN", "program": "dft", "known_error": "On compounds other than oxides and halides in our tests, it missed measured formation enthalpies by 0.06 eV per atom and volumes by 1.6% on average. Its competing phases and elements may have used any of our builds. Put on one zero, their energies agreed within 0.13 meV per atom in nine of ten, but about one magnetic run in fifty ended in another state."}, "notes": ["A learned potential took the relaxation's first steps, and DFT finished it. No distortion of lower symmetry was looked for, except any that an order of spins or orbitals brings, so the crystal may be unstable against one.", "The hull is built from a list of measured and predicted phases of these elements, in the same method. Most of those were relaxed by a learned potential and then loosely by DFT, which in a few left the potential's cell as it was.", "In our tests the cohesive energies of 22 transition metals missed by 0.4 eV per atom on average, and a compound carries its elements' errors in proportion.", "The states at the Fermi level are averaged over about 0.1 eV.", "The formation energy is relative to fcc Ag, α-Ga and orthorhombic S₈.", "Our list of phases has no other structure of this formula, so none was compared."], "caution": "Some of these results are doubtful; see the notes after them.", "values": {"formation_energy_eV_per_atom": -0.554, "energy_above_hull_meV_per_atom": 98, "cohesive_energy_eV_per_atom": 3.46, "band_gap_eV": 0.0, "states_at_fermi_level_per_eV_per_atom": 0.58, "unenhanced_sommerfeld_coefficient_mJ_per_K2_per_mol_of_atoms": 1.37, "density_g_per_cm3": 4.02, "volume_Å3_per_atom": 22.16, "magnetic_order": "ferromagnetic", "kind_of_order_is_decided_in_this_method": false, "net_moment_μB_per_formula_unit": 0.39, "dimensions_of_bonding": 3, "is_polar": false, "nearest_neighbours_Å": {"Ga–S": 2.28, "Ag–S": 2.5}, "neighbours": {"Ag": "4 S at 2.50 Å [AgS₄ tetrahedron, angles 100 to 115°]", "Ga": "4 S at 2.28 Å [GaS₄ tetrahedron, angles 104 to 118°]", "S": "2 Ga at 2.28 Å and 1 Ag at 2.50 Å"}, "shortest_distances_of_other_pairs_Å": {"Ga–Ga": 3.58, "Ag–Ga": 3.95}, "lowest_mixture_of_other_formulas": [{"formula": "AgGaS2", "space_group": "I-42d", "share_of_atoms": 0.571, "formation_energy_eV_per_atom": -0.634, "structure_is_from": "the Materials Project"}, {"formula": "Ga2S3", "space_group": "Cc", "share_of_atoms": 0.357, "formation_energy_eV_per_atom": -0.813, "structure_is_from": "the Materials Project"}, {"formula": "S", "share_of_atoms": 0.071}], "energy_above_that_mixture_meV_per_atom": 98}, "structure": {"cell": {"a": 5.063, "c": 6.052}, "sites": [["Ag", "1a", 0, 0, 0], ["Ga", "2f", 0.5, 0, 0.5], ["S", "4n", 0.2669, 0.2669, 0.2669]], "relaxed_in": "r²SCAN", "before_relaxation": {"source": "a calculated one from the Alexandria database", "space_group": "P-42m", "cell": {"a": 5.107, "c": 6.122}, "sites": [["Ag", "1a", 0, 0, 0], ["Ga", "2f", 0.5, 0, 0.5], ["S", "4n", 0.2672, 0.2672, 0.267]]}}, "notes_on_the_results": {"notes": ["Through its 4 S, Ag shares corners with 8 Ga. Through its 4 S, Ga shares corners with 4 Ag and 4 Ga (Ga–S–Ga 103°).", "The magnetic order is undecided, since no order with opposed spins was tried. DFT often gives a metal weak moments that the real one lacks, so this one's may not be real."]}, "run_times": {"relaxation_and_ground_state": ["The learned potential PET-MAD, first guess at the structure, which DFT may not use (7 atoms): 12 s on 4 vCPUs (AMD EPYC).", "r²SCAN single point, 6 runs (7 atoms): from 7 s (200 k-points, light settings) to 37 s (588 k-points, spin-polarised) on 4 vCPUs (AMD EPYC), summing to 93 s.", "r²SCAN relaxation (7 atoms, 256 k-points, 5 steps): 15 s on 4 vCPUs (AMD EPYC).", "r²SCAN single point with band energies (7 atoms, 588 k-points, bands at 153 k-points, spin-polarised): 16 s on 16 vCPUs (AMD EPYC).", "r²SCAN single point with band energies, 3 runs (7 atoms, 588 k-points, spin-polarised): from 26 s (bands at 6 k-points) to 32 s (bands at 4 k-points) on 4 vCPUs (AMD EPYC), summing to 90 s.", "Together these used 18 vCPU-minutes."]}}